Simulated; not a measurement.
{"formula": "InSiTe", "space_group": "R-3m", "property": "vacancy", "of": {"defect": "In vacancy", "ends_as": "another defect, in which one Si atom has moved into the empty site", "charge": 0}, "method": {"name": "r²SCAN+rVV10 supercell, relaxed in a fixed cell", "program": "dft", "known_error": "In 25 pure metals the vacancy's energy was 0.3 eV from the measured one on average and up to 1.1 eV off, and five vacancies other than O's in compounds with a gap were 0.2 to 1.1 eV too low; no alloy or metallic compound was checked, and of magnetic compounds only two oxides, whose O vacancies were 0.3 and 0.9 eV too high."}, "notes": ["It is in a supercell of 60 atoms that repeats every 10.9 Å.", "In the compound the chemical potential of In is at most its element's, and wherever it is lower, the vacancy costs less by as much.", "This functional tends to spread holes that may really be localised, with a distortion and a deep level, and no starting structure was made to localise a single one.", "Only the neutral defect was calculated, though in a crystal with a gap a charged one may cost less.", "The values leave out spin–orbit coupling.", "The remaining notes are on the crystal's structure and ground state.", "Without spin–orbit coupling, a narrow gap in r²SCAN+rVV10 of a compound of Sb, Te, Hg or Tl can be too wide as well as too narrow.", "With spin–orbit coupling a gap in r²SCAN+rVV10 is usually too narrow, so it needn't be nearer the real one than the gap without."], "caution": "Some of these results are doubtful; see the notes after them.", "values": {"formation_energy_with_its_atom_put_in_its_element_eV": 1.36, "the_same_with_no_atom_moved_eV": 3.11, "element_as": "fcc In (space group Fm-3m)", "change_of_net_moment_muB": null}, "structure": {"cell": {"a": 4.104, "c": 36.788}, "sites": [["In", "6c", 0, 0, 0.2463], ["Si", "6c", 0, 0, 0.1761], ["Te", "6c", 0, 0, 0.3799]], "relaxed_in": "r²SCAN+rVV10", "starting_structure": "a guess, made by putting other elements into a structure that a learned potential had relaxed, and scaling its cell"}, "ground_state": {"method": "r²SCAN+rVV10", "program": "dft", "energy_above_hull_meV_per_atom": 100, "magnetic_order": "none"}, "notes_on_the_results": {"notes": ["Relaxing moves the nearest atoms: 1 Si by 0.16 Å inwards; 3 Te by 0.19 to 0.41 Å inwards. One Si atom has left its own site and ends in the empty one. The distances that shorten by 0.4 Å or more, to under 3.6 Å, are 1 Si–Te from 4.71 to 2.47 Å, 1 Si–Te from 7.47 to 2.55 Å, 1 Si–Te from 6.25 to 2.56 Å, 3 In–Si from 4.05 to 2.67 Å, 1 Si–Si from 4.10 to 2.40 Å and 2 Te–Te from 4.10 to 3.53 Å. Further out, 1 In, 1 Si and 1 Te move by 1.4 to 4.9 Å.", "It has no moment in this cell, where both spins share an odd number of electrons equally, though a lone vacancy would have at least one unpaired. The crystal's gap in r²SCAN+rVV10 is 0.61 eV, and the vacancy leaves 1.0 holes in the valence band or near it. Electrons or holes crowd the band of so small a cell, and an estimate of that, 0.21 eV, has been taken off the energy. Even so, the vacancy's energy can lie 0.5 eV from a lone one's.", "A learned potential (PET-OMat) gave DFT its first guess. It also pushed the atoms around this vacancy to look for other minima, and the lowest that it reached in that way led DFT to a higher form. The potential also relaxed nearby atoms of other elements into the empty site. Only its lowest result was a further starting structure for DFT, with one Si moved in from 4.8 Å away, though the nearest Si lies at 2.6 Å. That led to the lowest form. A form with the site still empty could persist behind a barrier, which wasn't calculated. Such a search can miss a still lower form. Also relaxed: the same site from its first guess, 0.63 eV higher (its largest move is Te's 1.84 Å and its shortest new contact is Si–Te at 2.70 Å); the same site from a pushed guess, 0.69 eV higher (its largest move is Te's 1.87 Å and its shortest new contact is Si–Te at 2.69 Å). Part of that comparison is only on the relaxation's coarser k-points.", "The remaining notes are on the crystal's structure and ground state.", "The crystal's relaxation moved far from the starting structure."]}, "run_times": {"this_property": ["The learned potential PET-OMat, relaxations of a supercell with a vacancy (59 atoms, 1 defect position): 76 s on 16 vCPUs (AMD EPYC).", "r²SCAN+rVV10 relaxation in a fixed cell, 3 runs (59 atoms, 8 k-points): from 63 s (5 steps) to 4.3 min (14 steps) on 16 vCPUs (Intel Xeon), summing to 6.7 min.", "r²SCAN+rVV10 single point, 8 runs (59 atoms): from 50 s (8 k-points) to 3.0 min (8 k-points, spin-polarised) on 16 vCPUs, summing to 16 min.", "r²SCAN+rVV10 single point, 2 runs (6 atoms): 14 s (80 k-points) and 40 s (360 k-points) on 4 vCPUs (Intel Xeon).", "r²SCAN+rVV10 relaxation in a fixed cell, 2 runs (8 k-points): 2.3 min (59 atoms, 5 steps) and 4.0 min (60 atoms, 11 steps) on 16 vCPUs (Intel Xeon).", "r²SCAN+rVV10 single point, 3 runs (59 atoms, 8 k-points, spin-polarised): 5.1 to 9.1 min each on 4 vCPUs (Intel Xeon), summing to 20 min.", "r²SCAN+rVV10 single point, 2 runs (59 atoms): 3.0 min (8 k-points, spin-polarised) and 3.9 min (36 k-points) on 16 vCPUs (Intel Xeon).", "Together these used 11 vCPU-hours.", "Its runs, timed or not, include those on the perfect crystal, but not any shared ones behind its element's energy.", "Besides those, the learned potential PET-OMat, relaxations with an atom of another element moved into the empty site: 10 min on 16 vCPUs (AMD EPYC), for 64 vacancies at once."]}}